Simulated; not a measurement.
{"formula": "Nd(ClO4)3", "space_group": "P6_3/m", "property": "infrared spectrum", "method": {"name": "r²SCAN, from the harmonic vibrations at Γ and the Born charges", "program": "our DFT code", "known_error": "In our tests of r²SCAN on 200 measured infrared and Raman lines of 41 crystals, half of the frequencies were within 1.6% and nine in ten within 7%, soft ones worst, but no intensity was compared with a measurement; none of those tests used our PAW files with 4f in the core."}, "notes": ["By symmetry, the optical modes are 9Ag + 6E1g + 10E2g, seen in Raman spectra alone; 6Au + 9E1u, seen in infrared spectra alone; and 7Bg + 9Bu + 6E2u, seen in neither.", "Only a few kinds of bond are examined in naming a mode's motion, so it may also stretch others.", "The lines are at their harmonic, transverse frequencies. Stability away from Γ wasn't calculated. Intensities are areas, averaged over directions and for a mole of the formula as it's written. A relative one has the largest as 100, and is null where symmetry forbids the line. Brackets give the direction of the field that is absorbed. Only the main shares of the kinetic energy are given.", "The remaining notes are on the crystal's structure and ground state.", "Nd is calculated as trivalent, with its 4f electrons held in the core, so their moment and levels are left out. Its PAW file is pslibrary's, regenerated with an added f projector that was set by agreement with VASP.", "The gap in r²SCAN is usually too narrow, but the 4f levels that are left out, above all Pr's and Tb's, can really lie inside a wide gap, and make the real one narrower still."], "caution": "Some of these results are doubtful; see the notes after them.", "values": {"infrared_active_lines": 15, "strongest_line_cm-1": 1053, "its_intensity_km_per_mol": 3396, "total_intensity_km_per_mol": 9416, "highest_polar_longitudinal_frequency_cm-1": 1297, "lines": [{"frequency_cm-1": 55, "symmetry": "E2u", "relative_intensity": null, "raman_active": false, "kinetic_energy": "O 97%", "motion": "turns ClO₄ groups"}, {"frequency_cm-1": 69, "symmetry": "E1g", "relative_intensity": null, "raman_active": true, "kinetic_energy": "O 98%", "motion": "turns ClO₄ groups"}, {"frequency_cm-1": 74, "symmetry": "Bg", "relative_intensity": null, "raman_active": false, "kinetic_energy": "Nd 57%, O 32%"}, {"frequency_cm-1": 77, "symmetry": "E2g", "relative_intensity": null, "raman_active": true, "kinetic_energy": "O 49%, Nd 35%, Cl 16%"}, {"frequency_cm-1": 81, "symmetry": "Bu", "relative_intensity": null, "raman_active": false, "kinetic_energy": "O 70%, Cl 30%", "motion": "shifts ClO₄ groups"}, {"frequency_cm-1": 113, "symmetry": "E2g", "relative_intensity": null, "raman_active": true, "kinetic_energy": "O 70%, Cl 23%", "motion": "shifts ClO₄ groups"}, {"frequency_cm-1": 115, "symmetry": "E1u (⊥ c)", "relative_intensity": 2, "raman_active": false, "kinetic_energy": "O 61%, Cl 20%, Nd 19%", "motion": "shifts ClO₄ groups"}, {"frequency_cm-1": 118, "symmetry": "Ag", "relative_intensity": null, "raman_active": true, "kinetic_energy": "O 74%, Cl 26%", "motion": "shifts ClO₄ groups"}, {"frequency_cm-1": 120, "symmetry": "Bg", "relative_intensity": null, "raman_active": false, "kinetic_energy": "O 99%", "motion": "turns ClO₄ groups"}, {"frequency_cm-1": 124, "symmetry": "E2u", "relative_intensity": null, "raman_active": false, "kinetic_energy": "O 72%, Cl 28%", "motion": "shifts ClO₄ groups"}, {"frequency_cm-1": 130, "symmetry": "E1g", "relative_intensity": null, "raman_active": true, "kinetic_energy": "O 71%, Cl 29%", "motion": "shifts ClO₄ groups"}, {"frequency_cm-1": 135, "symmetry": "Au (∥ c)", "relative_intensity": 3, "raman_active": false, "kinetic_energy": "O 76%, Nd 22%", "motion": "turns ClO₄ groups"}, {"frequency_cm-1": 136, "symmetry": "Ag", "relative_intensity": null, "raman_active": true, "kinetic_energy": "O 68%, Cl 32%", "motion": "shifts ClO₄ groups"}, {"frequency_cm-1": 138, "symmetry": "Au (∥ c)", "relative_intensity": 5, "raman_active": false, "kinetic_energy": "O 70%, Nd 27%", "motion": "turns ClO₄ groups"}, {"frequency_cm-1": 147, "symmetry": "E1g", "relative_intensity": null, "raman_active": true, "kinetic_energy": "O 99%", "motion": "turns ClO₄ groups"}, {"frequency_cm-1": 150, "symmetry": "E1u (⊥ c)", "relative_intensity": 6, "raman_active": false, "kinetic_energy": "O 57%, Nd 22%, Cl 21%", "motion": "shifts ClO₄ groups"}, {"frequency_cm-1": 156, "symmetry": "E2g", "relative_intensity": null, "raman_active": true, "kinetic_energy": "Nd 41%, O 40%, Cl 19%", "motion": "shifts ClO₄ groups"}, {"frequency_cm-1": 159, "symmetry": "Bu", "relative_intensity": null, "raman_active": false, "kinetic_energy": "O 83%, Cl 17%"}, {"frequency_cm-1": 160, "symmetry": "Bg", "relative_intensity": null, "raman_active": false, "kinetic_energy": "O 67%, Nd 32%", "motion": "turns ClO₄ groups"}, {"frequency_cm-1": 173, "symmetry": "Bg", "relative_intensity": null, "raman_active": false, "kinetic_energy": "O 70%, Cl 20%", "motion": "shifts ClO₄ groups"}, {"frequency_cm-1": 173, "symmetry": "Au (∥ c)", "relative_intensity": 4, "raman_active": false, "kinetic_energy": "O 80%, Nd 18%", "motion": "turns ClO₄ groups"}, {"frequency_cm-1": 174, "symmetry": "E1u (⊥ c)", "relative_intensity": 7, "raman_active": false, "kinetic_energy": "O 70%, Nd 25%", "motion": "turns ClO₄ groups"}, {"frequency_cm-1": 180, "symmetry": "E2u", "relative_intensity": null, "raman_active": false, "kinetic_energy": "O 98%", "motion": "turns ClO₄ groups"}, {"frequency_cm-1": 186, "symmetry": "Bu", "relative_intensity": null, "raman_active": false, "kinetic_energy": "O 76%, Cl 24%", "motion": "shifts ClO₄ groups"}, {"frequency_cm-1": 194, "symmetry": "Ag", "relative_intensity": null, "raman_active": true, "kinetic_energy": "O 88%", "motion": "turns ClO₄ groups"}, {"frequency_cm-1": 198, "symmetry": "E2g", "relative_intensity": null, "raman_active": true, "kinetic_energy": "O 72%, Nd 17%"}, {"frequency_cm-1": 446, "symmetry": "E2u", "relative_intensity": null, "raman_active": false, "kinetic_energy": "O 100%", "motion": "bends ClO₄ groups"}, {"frequency_cm-1": 446, "symmetry": "Au (∥ c)", "relative_intensity": 0, "raman_active": false, "kinetic_energy": "O 100%", "motion": "bends ClO₄ groups"}, {"frequency_cm-1": 452, "symmetry": "E1u (⊥ c)", "relative_intensity": 0, "raman_active": false, "kinetic_energy": "O 100%", "motion": "bends ClO₄ groups"}, {"frequency_cm-1": 454, "symmetry": "Ag", "relative_intensity": null, "raman_active": true, "kinetic_energy": "O 100%", "motion": "bends ClO₄ groups"}, {"frequency_cm-1": 457, "symmetry": "E2g", "relative_intensity": null, "raman_active": true, "kinetic_energy": "O 100%", "motion": "bends ClO₄ groups"}, {"frequency_cm-1": 458, "symmetry": "Bu", "relative_intensity": null, "raman_active": false, "kinetic_energy": "O 100%", "motion": "bends ClO₄ groups"}, {"frequency_cm-1": 459, "symmetry": "Bg", "relative_intensity": null, "raman_active": false, "kinetic_energy": "O 100%", "motion": "bends ClO₄ groups"}, {"frequency_cm-1": 460, "symmetry": "E1g", "relative_intensity": null, "raman_active": true, "kinetic_energy": "O 100%", "motion": "bends ClO₄ groups"}, {"frequency_cm-1": 605, "symmetry": "E2g", "relative_intensity": null, "raman_active": true, "kinetic_energy": "O 78%, Cl 22%", "motion": "bends ClO₄ groups"}, {"frequency_cm-1": 606, "symmetry": "E1u (⊥ c)", "relative_intensity": 8, "raman_active": false, "kinetic_energy": "O 78%, Cl 22%", "motion": "bends ClO₄ groups"}, {"frequency_cm-1": 614, "symmetry": "Bu", "relative_intensity": null, "raman_active": false, "kinetic_energy": "O 80%, Cl 20%", "motion": "bends ClO₄ groups"}, {"frequency_cm-1": 614, "symmetry": "Ag", "relative_intensity": null, "raman_active": true, "kinetic_energy": "O 77%, Cl 23%", "motion": "bends ClO₄ groups"}, {"frequency_cm-1": 617, "symmetry": "E1g", "relative_intensity": null, "raman_active": true, "kinetic_energy": "O 74%, Cl 26%", "motion": "bends ClO₄ groups"}, {"frequency_cm-1": 618, "symmetry": "E2u", "relative_intensity": null, "raman_active": false, "kinetic_energy": "O 75%, Cl 25%", "motion": "bends ClO₄ groups"}, {"frequency_cm-1": 619, "symmetry": "Au (∥ c)", "relative_intensity": 1, "raman_active": false, "kinetic_energy": "O 73%, Cl 26%", "motion": "bends ClO₄ groups"}, {"frequency_cm-1": 623, "symmetry": "Bg", "relative_intensity": null, "raman_active": false, "kinetic_energy": "O 77%, Cl 23%", "motion": "bends ClO₄ groups"}, {"frequency_cm-1": 626, "symmetry": "Ag", "relative_intensity": null, "raman_active": true, "kinetic_energy": "O 80%, Cl 20%", "motion": "bends ClO₄ groups"}, {"frequency_cm-1": 627, "symmetry": "Bu", "relative_intensity": null, "raman_active": false, "kinetic_energy": "O 75%, Cl 25%", "motion": "bends ClO₄ groups"}, {"frequency_cm-1": 629, "symmetry": "E2g", "relative_intensity": null, "raman_active": true, "kinetic_energy": "O 79%, Cl 21%", "motion": "bends ClO₄ groups"}, {"frequency_cm-1": 631, "symmetry": "E1u (⊥ c)", "relative_intensity": 2, "raman_active": false, "kinetic_energy": "O 77%, Cl 23%", "motion": "bends ClO₄ groups"}, {"frequency_cm-1": 972, "symmetry": "Bu", "relative_intensity": null, "raman_active": false, "kinetic_energy": "O 98%", "motion": "stretches Cl–O symmetrically"}, {"frequency_cm-1": 974, "symmetry": "E2g", "relative_intensity": null, "raman_active": true, "kinetic_energy": "O 98%", "motion": "stretches Cl–O symmetrically"}, {"frequency_cm-1": 975, "symmetry": "E1u (⊥ c)", "relative_intensity": 8, "raman_active": false, "kinetic_energy": "O 98%", "motion": "stretches Cl–O symmetrically"}, {"frequency_cm-1": 990, "symmetry": "Ag", "relative_intensity": null, "raman_active": true, "kinetic_energy": "O 99%", "motion": "stretches Cl–O symmetrically"}, {"frequency_cm-1": 1024, "symmetry": "E1g", "relative_intensity": null, "raman_active": true, "kinetic_energy": "O 59%, Cl 41%", "motion": "stretches Cl–O antisymmetrically"}, {"frequency_cm-1": 1026, "symmetry": "Ag", "relative_intensity": null, "raman_active": true, "kinetic_energy": "O 57%, Cl 43%", "motion": "stretches Cl–O antisymmetrically"}, {"frequency_cm-1": 1034, "symmetry": "E2u", "relative_intensity": null, "raman_active": false, "kinetic_energy": "O 57%, Cl 43%", "motion": "stretches Cl–O antisymmetrically"}, {"frequency_cm-1": 1049, "symmetry": "Au (∥ c)", "relative_intensity": 98, "raman_active": false, "kinetic_energy": "O 57%, Cl 43%", "motion": "stretches Cl–O antisymmetrically"}, {"frequency_cm-1": 1053, "symmetry": "E1u (⊥ c)", "relative_intensity": 100, "raman_active": false, "kinetic_energy": "O 57%, Cl 43%", "motion": "stretches Cl–O antisymmetrically"}, {"frequency_cm-1": 1069, "symmetry": "E2g", "relative_intensity": null, "raman_active": true, "kinetic_energy": "O 56%, Cl 44%", "motion": "stretches Cl–O antisymmetrically"}, {"frequency_cm-1": 1069, "symmetry": "Bg", "relative_intensity": null, "raman_active": false, "kinetic_energy": "O 56%, Cl 44%", "motion": "stretches Cl–O antisymmetrically"}, {"frequency_cm-1": 1136, "symmetry": "Bu", "relative_intensity": null, "raman_active": false, "kinetic_energy": "O 61%, Cl 39%", "motion": "stretches Cl–O antisymmetrically"}, {"frequency_cm-1": 1261, "symmetry": "E2g", "relative_intensity": null, "raman_active": true, "kinetic_energy": "O 59%, Cl 41%", "motion": "stretches Cl–O antisymmetrically"}, {"frequency_cm-1": 1268, "symmetry": "E1u (⊥ c)", "relative_intensity": 33, "raman_active": false, "kinetic_energy": "O 59%, Cl 41%", "motion": "stretches Cl–O antisymmetrically"}, {"frequency_cm-1": 1274, "symmetry": "Bu", "relative_intensity": null, "raman_active": false, "kinetic_energy": "O 58%, Cl 42%", "motion": "stretches Cl–O antisymmetrically"}, {"frequency_cm-1": 1308, "symmetry": "Ag", "relative_intensity": null, "raman_active": true, "kinetic_energy": "O 57%, Cl 43%", "motion": "stretches Cl–O antisymmetrically"}]}, "structure": {"cell": {"a": 9.337, "c": 5.843}, "sites": [["Nd", "2c", "1/3", "2/3", 0.25], ["Cl", "6h", 0.3858, 0.0935, 0.25], ["O", "6h", 0.0253, 0.469, 0.25], ["O", "6h", 0.2122, 0.0165, 0.25], ["O", "12i", 0.1992, 0.7447, 0.5495]], "relaxed_in": "r²SCAN", "starting_structure": "a measured one from the Crystallography Open Database"}, "ground_state": {"method": "r²SCAN", "program": "our DFT code", "energy_above_hull_meV_per_atom": 106, "magnetic_order_without_4f_moments": "none"}, "notes_on_the_results": {"notes": ["The second strongest line, at 1049 cm⁻¹, is 98% as strong as the strongest, so a small error could make them change places.", "The Born charges, as means over directions and each element's atoms, are 4.54 for Nd, 3.70 for Cl and −1.30 for O. A line's dipole needn't follow from the mean Born charges, since their principal values run from 2.92 to 4.19 for Cl and from −2.91 to −0.65 for O.", "The remaining notes are on the crystal's structure and ground state.", "Learned potentials relaxed some other structures of this formula and put them higher, and DFT didn't calculate them, so one may still be lower."]}, "run_times": {"this_property": ["Our DFT code, r²SCAN DFPT Γ-point phonons, permittivity and Born charges with their ground state (32 atoms, 36 k-points): 10 min on 16 vCPUs (AMD EPYC)."]}}